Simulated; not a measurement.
{"material": "amorphous B₄₅Zn₂₂Al₁₇Ca₁₆ oxide", "nominal_atomic_percent": {"Al": 7.36, "B": 19.48, "Ca": 6.93, "O": 56.71, "Zn": 9.52}, "how_its_cells_were_made": "The learned potential PET-MAD-S 1.6 cooled 6 melts of about 100 atoms (starting temperature 2600 to 3400 K) at 71 to 94 K/ps, with its pressure corrected to DFT's, to 45% of their starting temperature, and then to 300 K in a few ps. VASP, in r²SCAN+rVV10 without spin, then relaxed each glass's atoms and volume at 0 K. Springs kept the hot anions from pairing. So fast a quench leaves more disorder than a real glass has, and the composition may really crystallise or unmix.", "caution": "Some of these results are doubtful; see the notes after them.", "cells": 6, "density": {"method": "The volume that VASP's r²SCAN+rVV10 gave after the learned potential's quench.", "known_error": "It was 4% from the measured density (root mean square) in 45 oxide glasses and dense films.", "g_per_cm3": 3.12}, "thermal_conductivity": {"method": "Calculated by the harmonic theory of Allen and Feldman, in r²SCAN+rVV10 without spin, by our plane-wave PAW DFT code. That relaxed each cell's atoms again at its volume, to 0.003 eV/Å, and found its force constants by perturbation theory, at 500 eV and Γ. They were interpolated to 4×4×4 wavevectors, with the long-ranged forces of the Born charges. A mode's diffusivity sums its couplings to the others by the heat flux, and we gave that sum's delta function a Gaussian's standard deviation of 1.4 to 1.5 meV, which is four spacings of the lower half of the modes. The modes have Bose–Einstein statistics, and the structure is frozen at every temperature. Anharmonicity, the long free paths of sound waves, any electrons' heat and a film's interfaces are left out.", "known_error": "It usually reads low, and it failed its check on films. For about 55 bulk oxide glasses at room temperature, it gave a median 0.8 of the measured value, and 0.65 to 1.1 for eight in ten. About a quarter of those were measured as diffusivities, which we multiplied by our own heat capacities. For 19 oxide and nitride films the median was 0.8 too, but that range was 0.5 to 1.6, and it predicted the changes between one laboratory's films no better than assuming none. In–Zn and In–Ga–Zn oxides read 0.45 to 0.75, and no oxide of Hf or Zr could be checked. Other temperatures are nearly unchecked, and the cold values can be much lower still, as Si₃N₄'s was at 100 K.", "numerical_tests": "In tests on three to fourteen oxide cells each, other k-points, a higher cutoff or HSE06 moved the value at 300 K by under 2%. Twice the atoms moved Al₂O₃'s by 2%, and SiO₂'s by −1 ± 8%. VASP's force constants, with our own sum, agreed within 3% in two cells.", "at_300_k_w_per_m_k": 0.684, "its_standard_error_over_the_cells": 0.02, "by_cell_at_300_k_w_per_m_k": {"1": 0.73, "2": 0.633, "3": 0.754, "4": 0.63, "5": 0.671, "6": 0.685}, "thermal_diffusivity_at_300_k_mm2_per_s": 0.31, "by_temperature_w_per_m_k": {"100 K": 0.395, "150 K": 0.517, "200 K": 0.594, "250 K": 0.646, "300 K": 0.684, "400 K": 0.735, "500 K": 0.767, "600 K": 0.79}}, "minimum_thermal_conductivity": {"method": "Cahill and Pohl's formula, for comparison, with the speeds of sound from Voigt's averages of VASP's r²SCAN+rVV10 elastic constants. For those a learned potential proposed how the ions follow a strain.", "known_error": "For about 75 oxides and nitrides, the value at 300 K was a median 1.0 times the measured one, and 0.7 to 1.6 for eight in ten. Such cells' Young's moduli average about a fifth under the measured ones, so the speeds are probably a tenth low.", "longitudinal_and_transverse_speeds_km_per_s": [5.56, 2.9], "at_300_k_w_per_m_k": 1.1, "at_high_temperature_w_per_m_k": 1.2}, "thermodynamics": {"method": "Our harmonic sums over the same r²SCAN+rVV10 modes of our DFT code, at constant volume.", "known_error": "They weren't checked against measurements. They leave out anharmonicity, expansion, the glass transition and the configurational entropy.", "heat_capacity_j_per_g_k": {"100 K": 0.288, "150 K": 0.425, "200 K": 0.537, "250 K": 0.629, "300 K": 0.704, "400 K": 0.817, "500 K": 0.894, "600 K": 0.948}, "vibrational_entropy_at_300_k_j_per_k_and_mole_of_atoms": 16.2, "zero_point_energy_mev_per_atom": 98.8}, "vibrations": {"method": "Our sums over the same harmonic r²SCAN+rVV10 modes and Allen–Feldman diffusivities of our DFT code, with the cells pooled. A participation ratio is 1 where all atoms share a mode's energy equally.", "known_error": "They weren't checked against measurements. In four cells of various glasses, VASP's wavenumbers agreed within about 5 cm⁻¹ (root mean square). So small a cell describes the lowest band poorly, and overstates a localised mode's participation ratio.", "columns": ["per cent of the modes", "their mean diffusivity in mm²/s", "per cent of the conductivity at 300 K", "their mean participation ratio at Γ", "per cent of the infrared intensity at Γ, by the Born charges of every cell"], "by_wavenumber_per_cm": {"0 to 100": [7.2, 0.611, 22.4, 0.25, 0.5], "100 to 200": [16.3, 0.43, 34.4, 0.34, 2.7], "200 to 300": [13.5, 0.335, 20.6, 0.36, 5.1], "300 to 400": [10.2, 0.242, 10.2, 0.34, 5.3], "400 to 500": [7.8, 0.159, 4.4, 0.26, 4.1], "500 to 600": [7.8, 0.135, 3.2, 0.23, 5.5], "600 to 700": [8.1, 0.103, 2.0, 0.21, 5.6], "700 to 800": [7.8, 0.096, 1.5, 0.17, 7.7], "800 to 900": [3.9, 0.071, 0.4, 0.11, 6.0], "900 to 1000": [3.1, 0.037, 0.1, 0.08, 3.3], "1000 to 1100": [2.6, 0.046, 0.1, 0.09, 4.9], "1100 to 1200": [1.7, 0.076, 0.1, 0.05, 8.2], "1200 to 1300": [3.3, 0.115, 0.2, 0.08, 13.0], "1300 to 1400": [4.0, 0.166, 0.2, 0.09, 16.7], "1400 to 1500": [2.6, 0.234, 0.1, 0.08, 10.7], "1500 to 1600": [0.2, 0.061, 0.0, 0.04, 0.5], "2000 to 2100": [0.1, 0.017, 0.0, 0.02, 0.3]}}, "dielectric_response": {"method": "Perturbation theory in r²SCAN+rVV10 by our DFT code, on a shifted 2×2×2 mesh, with the ions' part from the harmonic modes at Γ. One soft mode can dominate that part in a cell, so these are medians over every cell.", "known_error": "These weren't themselves checked against measurements. In 356 oxide cells both constants were a median 2% above those of a method in VASP, whose static constant erred by about 25% against measured oxides. That one was 1.6 to 1.8 times too high for five of nine films with much La or Zr, and only 0.4 to 0.6 of the four highest measured constants, those of Nb₂O₅, SrTa₂O₆, LaLuO₃ and a bismuth borate.", "electronic_dielectric_constant": 2.72, "static_dielectric_constant": 7.84, "mean_born_charges_e": {"Al": 2.69, "B": 2.11, "Ca": 2.38, "O": -1.71, "Zn": 2.03}}, "notes_on_the_results": {"caution": ["In these cells, as last relaxed in r²SCAN+rVV10 by our DFT code, boron has only two neighbours within 2 Å at 1 of 116 sites. The learned potential's fast quench often leaves such atoms, which a real glass needn't have. In r²SCAN+rVV10, cells with them typically have a harmonic mode at 1,800 to 2,100 cm⁻¹, which cells without them lack."]}, "run_times": ["r²SCAN+rVV10 relaxation, perturbation theory with a field and Allen–Feldman sums in our DFT code, 6 runs (97 to 102 atoms): 389 to 584 s each on 16 vCPUs (AMD EPYC)."]}